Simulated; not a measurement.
{"formula": "Ba3MgGe2O8", "space_group": "P-3m1", "property": "elastic stiffness", "method": {"name": "r²SCAN, from the stresses under strains of about 1% with the atoms relaxed, at 0 K", "program": "dft", "known_error": "In our tests of r²SCAN on semiconductors and insulators without moments, the bulk modulus was typically 6% from the measured one (167 crystals), and the shear modulus 4%, mostly too high (57)."}, "notes": ["The constants are the independent ones, in Voigt's notation, with x along a and y in the plane of a and b.", "The first three moduli are a polycrystal's, as Hill's means of Reuss's and Voigt's bounds, and they give the sound speeds and the Debye temperature. The hydrostatic bulk modulus is a single crystal's, in the limit of zero pressure. The minimum conductivity is Cahill's estimate of what vibrations alone would carry in the same solid fully disordered, at high temperature, and isn't the crystal's.", "An elastically stable crystal can still have unstable vibrations.", "The remaining notes are on the crystal's structure and ground state.", "The gap in r²SCAN is typically 20 to 30% too narrow, by our tests."], "structure": {"cell": {"a": 5.728, "c": 7.385}, "sites": [["Ba", "1a", 0, 0, 0], ["Ba", "2d", "1/3", "2/3", 0.3395], ["Mg", "1b", 0, 0, 0.5], ["Ge", "2d", "1/3", "2/3", 0.7715], ["O", "2d", "1/3", "2/3", 0.0041], ["O", "6i", 0.1689, 0.8311, 0.6773]], "relaxed_in": "r²SCAN", "starting_structure": "a calculated one from the Alexandria database"}, "values": {"bulk_modulus_GPa": 94.5, "shear_modulus_GPa": 52.2, "young_modulus_GPa": 132, "poisson_ratio": 0.27, "elastically_stable": true, "elastic_constants_GPa": {"C11": 166, "C12": 64.4, "C13": 37.6, "C33": 243, "C44": 39.5, "C14": 2.9}, "density_g_per_cm3": 5.61, "hydrostatic_bulk_modulus_GPa": 94.0, "bulk_modulus_bounds_GPa": [94.0, 94.9], "shear_modulus_bounds_GPa": [49.5, 55.0], "universal_anisotropy_index": 0.57, "bulk_over_shear_modulus": 1.81, "young_moduli_along_x_y_z_GPa": [139, 139, 231], "linear_compressibilities_along_x_y_z_per_TPa": [3.86, 3.86, 2.92], "longitudinal_sound_speed_km_per_s": 5.41, "transverse_sound_speed_km_per_s": 3.05, "mean_sound_speed_km_per_s": 3.39, "debye_temperature_K": 410, "minimum_lattice_thermal_conductivity_W_per_m_K": 1.1}, "ground_state": {"method": "r²SCAN", "program": "dft", "energy_above_hull_meV_per_atom": 8, "magnetic_order": "none"}, "run_times": {"this_property": ["r²SCAN relaxation in a fixed cell for the elastic constants, 4 runs (14 atoms, 100 k-points): from 11 s (4 steps) to 14 s (5 steps) on 16 vCPUs (AMD EPYC), summing to 49 s.", "r²SCAN relaxation in a fixed cell for the elastic constants (14 atoms, 100 k-points, 2 steps): 12 s on 4 vCPUs (AMD EPYC).", "Together these used 14 vCPU-minutes."]}}